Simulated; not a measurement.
{"formula": "Ba2Pd4Bi3Sb", "space_group": "P-4m2", "property": "Bader charges", "method": {"name": "r²SCAN+rVV10, with Bader's analysis of the density", "program": "our DFT code", "known_error": "In our tests on over 100 crystals, our DFT code's and VASP's mean charges of an element differed by 0.01 e in the median, and by about 0.3 e at most, in perchlorates, where our DFT code's match a calculation with all the electrons."}, "notes": ["Sites are numbered by element in the order of the structure's list, and are given only where an element's atoms differ by 0.05 e or more.", "A Bader charge is not an oxidation state: in a salt it's usually smaller, and in an alloy it also counts how the atoms share the space.", "Our own script averages the atoms' charges, and gives any maximum of the density on a bond between two like atoms of a non-metal or metalloid to those atoms.", "Electrons between the atoms, as in an electride, count as an atom's unless the density has a maximum there.", "The values leave out spin–orbit coupling."], "values": {"mean_charges_e": {"Ba": 1.29, "Pd": -0.61, "Bi": -0.01, "Sb": -0.12}, "charges_of_unlike_sites_e": {"Pd1": -0.55, "Pd2": -0.55, "Pd3": -0.67, "Bi1": 0.11, "Bi2": -0.07}, "mean_basin_volumes_Å3": {"Ba": 26.8, "Pd": 22.9, "Bi": 27.9, "Sb": 27.1}}, "structure": {"cell": {"a": 4.869, "c": 10.806}, "sites": [["Ba", "2g", 0, 0.5, 0.2448], ["Pd", "1a", 0, 0, 0], ["Pd", "1b", 0.5, 0.5, 0], ["Pd", "2g", 0, 0.5, 0.6191], ["Bi", "1c", 0.5, 0.5, 0.5], ["Bi", "2g", 0, 0.5, 0.876], ["Sb", "1d", 0, 0, 0.5]], "relaxed_in": "r²SCAN+rVV10", "starting_structure": "a calculated one from the Alexandria database"}, "ground_state": {"method": "r²SCAN+rVV10", "program": "our DFT code", "energy_above_hull_meV_per_atom": 22, "magnetic_order": "none"}, "run_times": {"this_property": ["Our DFT code, r²SCAN+rVV10 single point with Bader charges (10 atoms, 384 k-points): 53 s on 4 vCPUs (AMD EPYC)."]}}